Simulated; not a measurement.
{"formula": "LiCu5I6", "space_group": "P3m1", "property": "Bader charges", "method": {"name": "r²SCAN+rVV10, with Bader's analysis of the density", "program": "our DFT code", "known_error": "In our tests on over 100 crystals, our DFT code's and VASP's mean charges of an element differed by 0.01 e in the median, and by about 0.3 e at most, in perchlorates, where our DFT code's match a calculation with all the electrons."}, "notes": ["Sites are numbered by element in the order of the structure's list, and are given only where an element's atoms differ by 0.05 e or more.", "A Bader charge is not an oxidation state: in a salt it's usually smaller, and in an alloy it also counts how the atoms share the space.", "Our own script averages the atoms' charges, and gives any maximum of the density on a bond between two like atoms of a non-metal or metalloid to those atoms.", "The values leave out spin–orbit coupling.", "The remaining notes are on the crystal's structure and ground state.", "r²SCAN binds monovalent Cu in halides too weakly against divalent Cu and the metal, by 0.3 to 0.5 eV for each Cu atom in our tests against measurement. So it makes the real CuCl, CuBr and CuI unstable, and halides with less Cu too stable.", "r²SCAN+rVV10 puts Cu's and Ag's filled d levels too high, so such a compound's gap is typically 1 to 2 eV too narrow, and can close.", "With spin–orbit coupling a gap in r²SCAN+rVV10 is usually too narrow, so it needn't be nearer the real one than the gap without."], "values": {"mean_charges_e": {"Li": 0.87, "Cu": 0.35, "I": -0.43}, "charges_of_unlike_sites_e": {"Cu1": 0.3, "Cu2": 0.36, "Cu3": 0.36, "Cu4": 0.36, "Cu5": 0.36, "I1": -0.46, "I2": -0.36, "I3": -0.36, "I4": -0.7, "I5": -0.36, "I6": -0.36}, "mean_basin_volumes_Å3": {"Li": 3.5, "Cu": 15.1, "I": 40.4}}, "structure": {"cell": {"a": 4.158, "c": 21.471}, "sites": [["Li", "1a", 0, 0, 0], ["Cu", "1b", "1/3", "2/3", 0.0749], ["Cu", "1b", "1/3", "2/3", 0.4034], ["Cu", "1b", "1/3", "2/3", 0.7366], ["Cu", "1c", "2/3", "1/3", 0.3389], ["Cu", "1c", "2/3", "1/3", 0.6723], ["I", "1a", 0, 0, 0.1247], ["I", "1b", "1/3", "2/3", 0.2836], ["I", "1b", "1/3", "2/3", 0.6167], ["I", "1b", "1/3", "2/3", 0.9521], ["I", "1c", "2/3", "1/3", 0.4589], ["I", "1c", "2/3", "1/3", 0.7922]], "relaxed_in": "r²SCAN+rVV10", "starting_structure": "a calculated one, made by putting other elements into a structure from the Materials Project or the Crystallography Open Database and relaxing it with the learned potential PET-OMat"}, "ground_state": {"method": "r²SCAN+rVV10", "program": "our DFT code", "energy_above_hull_meV_per_atom": 31, "magnetic_order": "none"}, "run_times": {"this_property": ["Our DFT code, r²SCAN+rVV10 single point with Bader charges (12 atoms, 162 k-points): 78 s on 4 vCPUs (Intel Xeon)."]}}